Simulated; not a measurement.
{"formula": "Cs6CdBr8", "space_group": "Fm-3m", "property": "electric field gradients and quadrupole couplings", "method": {"name": "r²SCAN+rVV10", "program": "dft", "known_error": "In our tests on 74 crystals, 83 quadrupole couplings of various elements lay typically 10% from the measured ones, and within 25% four times in five, though small ones can be far off."}, "notes": ["The gradients are for atoms at rest. Vzz is the tensor's principal value of largest size. A coupling is the size of eQVzz/h, for the isotope's tabulated quadrupole moment Q (Stone, IAEA, INDC(NDS)-0833, 2021). A site's number counts its element's sites in the structure's order.", "The remaining notes are on the crystal's structure and ground state.", "The gap of a halide in r²SCAN+rVV10 is typically 25 to 35% too narrow, by our tests."], "caution": "The crystal's structure or ground state is in some doubt; see the notes after the results.", "values": {"sites": {"Cs": {"Vzz_1e21_V_per_m2": 6.95, "asymmetry": 0.65, "isotope": "133Cs", "quadrupole_coupling_size_MHz": 0.577, "highest_NQR_line_MHz": 0.118}, "Cd": {"Vzz_1e21_V_per_m2": 0.0}, "Br1": {"Vzz_1e21_V_per_m2": 0.0}, "Br2": {"Vzz_1e21_V_per_m2": 13.7, "asymmetry": 0.0, "Vzz_axis": "along ⟨100⟩ (towards a neighbouring Cd)", "isotope": "79Br", "quadrupole_coupling_size_MHz": 103, "highest_NQR_line_MHz": 51.3}}}, "structure": {"cell": {"a": 14.176}, "sites": [["Cs", "24d", 0, 0.25, 0.25], ["Cd", "4a", 0, 0, 0], ["Br", "8c", 0.25, 0.25, 0.25], ["Br", "24e", 0.1997, 0, 0]], "relaxed_in": "r²SCAN+rVV10", "starting_structure": "a calculated one, made by putting other elements into a structure from the Materials Project or the Crystallography Open Database and relaxing it with the learned potential PET-OMat"}, "ground_state": {"method": "r²SCAN+rVV10", "program": "dft", "energy_above_hull_meV_per_atom": 66, "magnetic_order": "none"}, "notes_on_the_results": {"notes": ["By Löwdin's projections, Br2's p orbital along the axis of Vzz holds 1.82 electrons, and the two across it 1.85 each on average. These counts move charge from anions to cations, so they compare only between sites with like neighbours, and to about 0.03 electron. In our tests an imbalance of under 0.2 electron followed the gradient poorly.", "The remaining notes are on the crystal's structure and ground state.", "Another structure of this formula, one from Alexandria in space group R-3, lies 23 meV per atom below the crystal."]}, "run_times": {"this_property": ["r²SCAN+rVV10 single point with electric field gradients (15 atoms, 4×4×4 k-mesh): 45 s on 4 vCPUs (Intel Xeon).", "r²SCAN+rVV10 single point (15 atoms, 4×4×4 k-mesh): 29 s on 4 vCPUs (Intel Xeon).", "Together these used 4.9 vCPU-minutes."]}}